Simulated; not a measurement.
{"formula": "Mg2Sn9O13", "space_group": "C2/m", "property": "orbital make-up of the electronic states", "method": {"name": "r²SCAN, with Löwdin's projections of the states", "program": "our DFT code", "known_error": "In our tests on 61 crystals, our DFT code and VASP agreed within 0.05 eV on a centre and 1 point on a share nine times in ten, but another choice of orbitals often changes a share by 10 to 60% of itself, and typically moves a centre by 0.1 eV, or by 0.3 for an early metal's d and 0.7 for a metal's p."}, "notes": ["Our DFT code projects the states on free atoms' orbitals, made orthogonal by Löwdin's method, and our own script averages over energy, so counts and shares are approximate.", "A shell's centre is the mean energy of the middle 80% of its filled states, over all its element's atoms, and its marks are the means around their 10% and 90% points. Its count includes its share of the bonds, so a formally empty shell has one too.", "What a shell has below the lowest energy that is counted, as in the 2s bands of N, O and F, is left out, so its count can be short.", "Energies are from the Fermi level, and states are counted down to −12 eV, or −17 for Sn 5s. A shell may have gaps between its marks, so its centre is a mean and needn't be a level. Weight in a distant band can pull a mark far out, and the centre too.", "Densities of states are of both spins, and are converged to about 5%, except beside narrow peaks and in dips. Those at the Fermi level are averaged over about 0.1 eV, so beside a steep edge they take in its tail.", "The rest of the states lies in shells that aren't named, such as most elements' outer s, or in no orbital, as between the atoms. Most metals' empty p shells aren't projected on, so their neighbours' counts and shares take in part of that weight.", "These states are calculated without spin–orbit coupling, which would split Sn 5p."], "values": {"filled_shells": {"Sn 5s": {"electrons_per_atom": 1.2, "centre_eV": -6.47, "lower_mark_eV": -9.2, "upper_mark_eV": -1.6}, "Sn 5p": {"electrons_per_atom": 1.3, "centre_eV": -4.57, "lower_mark_eV": -7.6, "upper_mark_eV": -1.2}, "O 2p": {"electrons_per_atom": 5.1, "centre_eV": -4.62, "lower_mark_eV": -7.7, "upper_mark_eV": -2.6}}, "states_at_the_fermi_level_per_eV_per_atom": 0.044, "mean_states_per_eV_per_atom_in_ranges_from_the_fermi_level": {"−1.5 to 0 eV": 0.089, "−0.3 to 0 eV": 0.053, "0 to 0.3 eV": 0.042, "0 to 1.5 eV": 0.095}, "shares_at_the_fermi_level_percent": {"Sn 5p": 61, "Sn 5s": 21, "O 2p": 15, "the rest": 3}, "states_at_the_fermi_level_per_eV_per_atom_of_its_element": {"Sn 5s": 0.025, "Sn 5p": 0.072, "O 2p": 0.012}}, "structure": {"cell": {"a": 15.89, "b": 3.153, "c": 16.152, "beta": 116.1}, "sites": [["Mg", "4i", 0.0802, 0, 0.2672], ["Sn", "2a", 0, 0, 0], ["Sn", "4i", 0.1928, 0, 0.5773], ["Sn", "4i", 0.3022, 0, 0.8226], ["Sn", "4i", 0.3599, 0, 0.1112], ["Sn", "4i", 0.4809, 0, 0.3702], ["O", "2d", 0, 0.5, 0.5], ["O", "4i", 0.0702, 0, 0.3879], ["O", "4i", 0.0902, 0, 0.1386], ["O", "4i", 0.1189, 0, 0.6621], ["O", "4i", 0.3223, 0, 0.7048], ["O", "4i", 0.4253, 0, 0.0187], ["O", "4i", 0.4791, 0, 0.2347]], "relaxed_in": "r²SCAN", "starting_structure": "a calculated one from the Alexandria database"}, "ground_state": {"method": "r²SCAN", "program": "our DFT code", "energy_above_hull_meV_per_atom": 120, "magnetic_order": "none"}, "notes_on_the_results": {"notes": ["Within 1.5 eV of the Fermi level the density of states, per eV and atom and averaged over about 0.1 eV, is highest (0.20) at the lower end of that range. Within 1.5 eV of the Fermi level it is lowest (0.040) at −1.05 eV."]}, "run_times": {"this_property": ["Our DFT code, r²SCAN single point with density of states (24 atoms, 12×12×12 k-mesh, 21×21×21 k-mesh for the density of states): 11 min on 16 vCPUs (AMD EPYC)."]}}